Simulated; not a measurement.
{"formula": "VIrSn", "space_group": "F-43m", "property": "elastic stiffness", "method": {"name": "r²SCAN, from the stresses under strains of about 1% with the atoms relaxed, at 0 K", "program": "dft", "known_error": "In our tests of r²SCAN on semiconductors and insulators without moments, the bulk modulus was typically 6% from the measured one (167 crystals), and the shear modulus 4%, mostly too high (57)."}, "notes": ["The constants are the independent ones, in Voigt's notation.", "The first three moduli are a polycrystal's, as Hill's means of Reuss's and Voigt's bounds, and they give the sound speeds and the Debye temperature. The hydrostatic bulk modulus is a single crystal's, in the limit of zero pressure. The minimum conductivity is Cahill's estimate of what vibrations alone would carry in the same solid fully disordered, at high temperature, and isn't the crystal's.", "An elastically stable crystal can still have unstable vibrations.", "The values leave out spin–orbit coupling.", "The remaining notes are on the crystal's structure and ground state.", "In an intermetallic compound, boride, carbide or silicide of a transition metal, the gap in r²SCAN can be too wide as well as too narrow."], "structure": {"cell": {"a": 6.05}, "sites": [["V", "4a", 0, 0, 0], ["Ir", "4c", 0.25, 0.25, 0.25], ["Sn", "4b", 0.5, 0.5, 0.5]], "relaxed_in": "r²SCAN", "starting_structure": "a calculated one from the Alexandria database"}, "values": {"bulk_modulus_GPa": 180, "shear_modulus_GPa": 57.3, "young_modulus_GPa": 155, "poisson_ratio": 0.36, "elastically_stable": true, "elastic_constants_GPa": {"C11": 257, "C12": 142, "C44": 57.0}, "density_g_per_cm3": 10.9, "hydrostatic_bulk_modulus_GPa": 180, "bulk_modulus_bounds_GPa": [180, 180], "shear_modulus_bounds_GPa": [57.3, 57.3], "universal_anisotropy_index": 0.0, "bulk_over_shear_modulus": 3.15, "young_moduli_along_x_y_z_GPa": [156, 156, 156], "linear_compressibilities_along_x_y_z_per_TPa": [1.85, 1.85, 1.85], "longitudinal_sound_speed_km_per_s": 4.86, "transverse_sound_speed_km_per_s": 2.3, "mean_sound_speed_km_per_s": 2.58, "debye_temperature_K": 291, "minimum_lattice_thermal_conductivity_W_per_m_K": 0.75}, "ground_state": {"method": "r²SCAN", "program": "dft", "energy_above_hull_meV_per_atom": 40, "magnetic_order": "none"}, "run_times": {"this_property": ["r²SCAN relaxation in a fixed cell for the elastic constants, 2 runs (3 atoms, 1,024 k-points, 4 steps): 25 to 26 s each on 4 vCPUs (AMD EPYC)."]}}